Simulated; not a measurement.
{"conductor": "Ru (hcp)", "boundary": "(10-12)[1-210] symmetric tilt boundary", "disorientation_deg": 85, "guest": "Zn", "series": ["The resistance that guests add to the (10-12)[1-210] symmetric tilt boundary of Ru (hcp)", "The resistance that Zn adds to conductors' grain boundaries"], "method": "Landauer transmission at zero bias between two semi-infinite perfect crystals, from plane-wave PAW DFT in our DFT code, in r²SCAN, PBEsol and LAK (the meta-GGA of Lebeda, Aschebrock and Kümmel), all on one structure. The junction's potential comes from a slab of 62 atoms, with about 15 Å or more of each crystal, k-points that span 38 Å or more, a Gaussian smearing of 0.1 eV and no search for lower electronic states. Each crystal's potential comes from a bulk run of its own. The plane waves fade out smoothly around 450 eV in r²SCAN, 360 eV in PBEsol and 570 eV in LAK. The conductance per area, G, is averaged over the electrons' energies at 300 K, with the atoms at rest, and is summed over 1,284 inequivalent k-points in r²SCAN, which the program refined. With G₁ and G₂ the perfect crystals' ballistic conductances, the specific resistance is 1/G − (1/G₁ + 1/G₂)/2, a formula that takes the arriving electrons' directions to be randomised. 1 fΩ m² is 10⁻¹⁵ Ω m². Those sizes and methods are of the cell with 5.84 guests per nm². The clean boundary has the same cutoffs, in its own repeat.", "structure_found_by": "The clean boundary is flat, ordered and at 0 K. 2,447 trials on interatomic potentials, ranked by the learned potential PET-MAD, proposed its forms. r²SCAN relaxed the best in a periodic bicrystal, whose boundaries are about 13 Å apart, and this is the lowest that ended soundly, or the simplest that ties with it. It was then set between two perfect crystals at r²SCAN's lattice, which were held at the offset of that bicrystal's grains, and r²SCAN relaxed the 19 Å between them again, in a slab with about 7 Å or more of each. At 1.46 guests per nm², a learned potential proposed the guest's sites, r²SCAN relaxed 6 of them, and the lowest sound one was taken. Each denser cell starts from that site in a smaller repeat, with no new search, so it needn't be the lowest form at its coverage, and whether it would form wasn't calculated. Every cell was relaxed as a bicrystal with guests at one of its two boundaries, whose grains could part and slide, and then between perfect crystals as the clean one was. The guests are an ordered array, and not a random one. The dilute guest had no moment over 0.1 μB, so no cell has spin.", "tests": "On 15 ordered grain boundaries in 11 conductors, 25 Å of each crystal in the slab changed the resistance by at most 0.5%. Relaxing a region about 10 Å thicker around each of those boundaries changed its resistance by at most 2%. As a second code, SIESTA with TBtrans repeated 200 of our smaller ordered boundaries in PBEsol, on the same structures and by the same formula. Of those, 95 had a guest, and 183 were drawn at random. It gave no result on 2 more. Our DFT code's whole resistance differed from SIESTA's by a median 1.3%, and by at most 20%. In seven null tests, in which the guest was the host's own atom in a shaken supercell, the resistance came within 1.5% of the clean boundary's, and our margin for a real change is twice that. Without the refined run, what the guests add in the main method moved by a median 0.2% of the clean boundary's resistance, and by at most 3%, in 51 cells of 19 cases. A null test at copper's coherent twin was then 3.6% off, so without that run the margin is 7% at a boundary that reflects under a tenth.", "lab_check": "We found no usable measurement of what a known amount of an impurity adds to a boundary's resistance. On elemental metals' clean boundaries this method missed its lab check, as in earlier studies, since real polycrystals resisted up to several times as much.", "the_dilute_site": {"about": "In r²SCAN, PBEsol and RPBE, on r²SCAN's structures, scaled to each method's lattice, at a fixed length and at 0 K. A negative energy favours the boundary over the guest's lowest site in the bulk. In 20 tests, twice the area moved such an energy by about 0.04 eV on average (3 to 6% of the mean size), and by 0.2 eV at most. The lab check above isn't of these energies.", "sort": "in place of Ru", "distance_from_the_boundary's_plane_A": 0.0}, "by_coverage": [{"guests_per_nm2": 1.46, "guests'_spacing_along_their_rows_and_between_those_A": [8.3, 8.2], "doubts": ["Some of these results are doubtful; see the notes after them."], "results": {"r²SCAN": {"specific_resistance_fOhm_m2": 0.555, "conductance_per_fOhm_m2": 0.8857, "perfect_crystal's_ballistic_conductance_per_fOhm_m2": 1.74, "percent_of_channels_reflected": 49.2, "program's_estimate_of_the_k_sum's_error_in_the_conductance_percent": 0.9}, "PBEsol": {"specific_resistance_fOhm_m2": 0.556, "conductance_per_fOhm_m2": 0.883, "perfect_crystal's_ballistic_conductance_per_fOhm_m2": 1.73, "percent_of_channels_reflected": 49.1, "program's_estimate_of_the_k_sum's_error_in_the_conductance_percent": 0.9}, "LAK": {"specific_resistance_fOhm_m2": 0.561, "conductance_per_fOhm_m2": 0.8828, "perfect_crystal's_ballistic_conductance_per_fOhm_m2": 1.75, "percent_of_channels_reflected": 49.5, "program's_estimate_of_the_k_sum's_error_in_the_conductance_percent": 0.9}}, "clean_boundary's_specific_resistance_fOhm_m2": {"r²SCAN": 0.544, "PBEsol": 0.544, "LAK": 0.55}, "added_resistance_fOhm_m2": {"r²SCAN": 0.011, "PBEsol": 0.011, "LAK": 0.011}, "added_as_percent_of_the_clean": {"r²SCAN": 2, "PBEsol": 2, "LAK": 2}, "agreement": "The change is within our margin of 3% in every method.", "in_r²SCAN": {"guest's_neighbours_within_1.25_times_its_shortest_bonds_A": {"Ru": [2.54, 2.54, 2.54, 2.54, 2.6, 2.6, 2.6, 2.6, 2.68, 2.75, 2.75]}, "widening_over_the_clean_boundary_A": -0.03, "grains'_slide_from_the_start_A": 0.0, "largest_change_in_a_distance_under_3.5_A_from_the_start_A": 0.01, "guest's_Bader_charge_e": 0.28}, "notes_on_the_results": {"doubts": ["In r²SCAN and PBEsol and LAK this cell or the clean one lacks the second, refined self-consistent run, so their difference is less sure.", "In the transmission's longer slab r²SCAN leaves a force of 0.13 eV/Å on a relaxed atom."]}}, {"guests_per_nm2": 2.92, "guests'_spacing_along_their_rows_and_between_those_A": [5.4, 6.3], "doubts": ["Some of these results are doubtful; see the notes after them."], "results": {"r²SCAN": {"specific_resistance_fOhm_m2": 0.575, "conductance_per_fOhm_m2": 0.87, "perfect_crystal's_ballistic_conductance_per_fOhm_m2": 1.74, "percent_of_channels_reflected": 50.0, "program's_estimate_of_the_k_sum's_error_in_the_conductance_percent": 0.9}, "PBEsol": {"specific_resistance_fOhm_m2": 0.575, "conductance_per_fOhm_m2": 0.8675, "perfect_crystal's_ballistic_conductance_per_fOhm_m2": 1.73, "percent_of_channels_reflected": 49.9, "program's_estimate_of_the_k_sum's_error_in_the_conductance_percent": 0.9}, "LAK": {"specific_resistance_fOhm_m2": 0.58, "conductance_per_fOhm_m2": 0.8672, "perfect_crystal's_ballistic_conductance_per_fOhm_m2": 1.74, "percent_of_channels_reflected": 50.3, "program's_estimate_of_the_k_sum's_error_in_the_conductance_percent": 0.9}}, "clean_boundary's_specific_resistance_fOhm_m2": {"r²SCAN": 0.544, "PBEsol": 0.544, "LAK": 0.55}, "added_resistance_fOhm_m2": {"r²SCAN": 0.03, "PBEsol": 0.031, "LAK": 0.03}, "added_as_percent_of_the_clean": {"r²SCAN": 6, "PBEsol": 6, "LAK": 5}, "agreement": "All 3 methods with a value have it raise the resistance, by 5% to 6%.", "in_r²SCAN": {"guest's_neighbours_within_1.25_times_its_shortest_bonds_A": {"Ru": [2.53, 2.53, 2.53, 2.53, 2.6, 2.6, 2.6, 2.6, 2.68, 2.71, 2.71]}, "widening_over_the_clean_boundary_A": -0.06, "grains'_slide_from_the_start_A": 0.0, "largest_change_in_a_distance_under_3.5_A_from_the_start_A": 0.08, "guest's_Bader_charge_e": 0.28}, "notes_on_the_results": {"doubts": ["In r²SCAN and PBEsol and LAK this cell or the clean one lacks the second, refined self-consistent run, so their difference is less sure.", "In the transmission's longer slab r²SCAN leaves a force of 0.13 eV/Å on a relaxed atom."]}}, {"guests_per_nm2": 5.84, "guests'_spacing_along_their_rows_and_between_those_A": [2.7, 6.3], "doubts": ["Some of these results are doubtful; see the notes after them."], "results": {"r²SCAN": {"specific_resistance_fOhm_m2": 0.719, "conductance_per_fOhm_m2": 0.7735, "perfect_crystal's_ballistic_conductance_per_fOhm_m2": 1.74, "percent_of_channels_reflected": 55.6, "program's_estimate_of_the_k_sum's_error_in_the_conductance_percent": 0.8}, "PBEsol": {"specific_resistance_fOhm_m2": 0.717, "conductance_per_fOhm_m2": 0.7727, "perfect_crystal's_ballistic_conductance_per_fOhm_m2": 1.73, "percent_of_channels_reflected": 55.4, "program's_estimate_of_the_k_sum's_error_in_the_conductance_percent": 0.8}, "LAK": {"specific_resistance_fOhm_m2": 0.729, "conductance_per_fOhm_m2": 0.7685, "perfect_crystal's_ballistic_conductance_per_fOhm_m2": 1.75, "percent_of_channels_reflected": 56.0, "program's_estimate_of_the_k_sum's_error_in_the_conductance_percent": 0.8}}, "clean_boundary's_specific_resistance_fOhm_m2": {"r²SCAN": 0.544, "PBEsol": 0.544, "LAK": 0.55}, "added_resistance_fOhm_m2": {"r²SCAN": 0.175, "PBEsol": 0.173, "LAK": 0.179}, "added_as_percent_of_the_clean": {"r²SCAN": 32, "PBEsol": 32, "LAK": 32}, "agreement": "All 3 methods with a value have it raise the resistance, by 32%.", "in_r²SCAN": {"guest's_neighbours_within_1.25_times_its_shortest_bonds_A": {"Ru": [2.54, 2.54, 2.54, 2.54, 2.59, 2.59, 2.59, 2.59, 2.64], "Zn": [2.7, 2.7]}, "widening_over_the_clean_boundary_A": -0.12, "grains'_slide_from_the_start_A": 0.0, "largest_change_in_a_distance_under_3.5_A_from_the_start_A": 0.09, "guest's_Bader_charge_e": 0.25}, "notes_on_the_results": {"doubts": ["In r²SCAN and PBEsol and LAK this cell or the clean one lacks the second, refined self-consistent run, so their difference is less sure.", "In the transmission's longer slab r²SCAN leaves a force of 0.12 eV/Å on a relaxed atom."]}}], "the_boundary": {"about": "In r²SCAN, for the clean boundary in the periodic bicrystal. A bond joins atoms within 3.24 Å. An atom is disturbed if its neighbours lie, as a root mean square, over a tenth of the shortest bond from their places in either grain.", "lattice_constants_A": [2.704, 2.704, 4.262], "energy_J_m2": 0.97, "excess_volume_A3_per_A2": 0.09, "repeat's_area_A2": 17.1, "the_boundary's_plane_is": "a mirror", "disturbed_atoms_per_nm2": 11.7, "net_bonds_missing_per_nm2": 0.0, "shortest_distances_A": {"bicrystal": {"Ru–Ru": 2.53}, "bulk": {"Ru–Ru": 2.64}}}, "structure_at_5.84_guests_per_nm2": {"guest's_place_among_the_atoms_between_counted_from_0": 12, "repeat_in_the_plane_A": [[2.7041, 0.0, 0.0], [0.0, 6.3328, 0.0]], "lower_crystal": {"fills_the_heights_below_A": 3.199, "vectors_A": [[-2.7041, 0.0, 0.0], [0.0, -6.3328, 0.0], [1.352, 1.732, 1.5762]], "atoms_A": [["Ru", 0.0, 4.457, 6.089], ["Ru", 1.352, 3.6, 8.19]]}, "atoms_between_A": [["Ru", 0.0, 4.733, 3.465], ["Ru", 1.352, 2.731, 4.507], ["Ru", 1.352, 0.149, 5.026], ["Ru", 0.0, 4.456, 6.088], ["Ru", 0.0, 1.857, 6.623], ["Ru", 1.352, 6.182, 7.664], ["Ru", 1.352, 3.597, 8.16], ["Ru", 0.0, 1.593, 9.264], ["Ru", 0.0, 5.35, 9.796], ["Ru", 1.352, 3.367, 10.714], ["Ru", 1.352, 0.62, 11.312], ["Ru", 0.0, 5.036, 12.635], ["Zn", 0.0, 2.393, 12.634], ["Ru", 1.352, 0.621, 13.956], ["Ru", 1.352, 3.368, 14.555], ["Ru", 0.0, 5.351, 15.473], ["Ru", 0.0, 1.595, 16.005], ["Ru", 1.352, 3.599, 17.109], ["Ru", 1.352, 6.184, 17.605], ["Ru", 0.0, 1.859, 18.646], ["Ru", 0.0, 4.458, 19.181], ["Ru", 1.352, 0.152, 20.243], ["Ru", 1.352, 2.734, 20.761], ["Ru", 0.0, 4.735, 21.804]], "upper_crystal": {"fills_the_heights_above_A": 22.07, "vectors_A": [[2.7041, 0.0, 0.0], [0.0, 6.3328, 0.0], [-1.352, -1.732, 1.5762]], "atoms_A": [["Ru", 1.352, 3.602, 17.078], ["Ru", 0.0, 4.46, 19.18]]}}, "run_times": ["r²SCAN relaxation between two leads, in our DFT code, 2 runs (42 atoms): 48 to 62 s each on 16 vCPUs (AMD EPYC).", "r²SCAN relaxation of a bicrystal and its third vector, in our DFT code (128 atoms): 122 s on 32 vCPUs (AMD EPYC).", "r²SCAN relaxation of a bicrystal and its third vector, in our DFT code (128 atoms): 11 s on one H200.", "r²SCAN relaxation between two leads, in our DFT code, 2 runs (84 to 168 atoms): 154 to 303 s each on 32 vCPUs (AMD EPYC, Intel Xeon).", "r²SCAN transmission in our DFT code, 2 runs (124 to 248 atoms): 100 to 342 s each on one H100.", "PBEsol transmission in our DFT code, 2 runs (124 to 248 atoms): 97 to 293 s each on one H100.", "LAK transmission in our DFT code, 2 runs (124 to 248 atoms): 118 to 361 s each on one H100.", "r²SCAN transmission in our DFT code, 2 runs (62 atoms): 333 to 2,842 s each on 16 vCPUs (AMD EPYC).", "PBEsol transmission in our DFT code, 2 runs (62 atoms): 295 to 701 s each on 16 vCPUs (AMD EPYC).", "LAK transmission in our DFT code, 2 runs (62 atoms): 379 to 1,125 s each on 16 vCPUs (AMD EPYC).", "r²SCAN relaxation of a bicrystal and its third vector, in our DFT code, 4 runs (32 to 64 atoms): 30 to 97 s each on 16 vCPUs (AMD EPYC)."]}